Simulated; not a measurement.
{"formula": "Ta3Si2", "space_group": "P4/mbm", "property": "electric field gradients and quadrupole couplings", "method": {"name": "r²SCAN", "program": "dft", "known_error": "In our tests on 74 crystals, 83 quadrupole couplings of various elements lay typically 10% from the measured ones, and within 25% four times in five, though small ones can be far off."}, "notes": ["The gradients are for atoms at rest. Vzz is the tensor's principal value of largest size. A coupling is the size of eQVzz/h, for the isotope's tabulated quadrupole moment Q (Stone, IAEA, INDC(NDS)-0833, 2021). A site's number counts its element's sites in the structure's order.", "Spin–orbit coupling is left out, which can move the gradients at and beside Ta. In our tests it moved some heavy elements' by next to nothing, and Bi's in Bi₂Se₃ by over half."], "caution": "Some of these results are doubtful; see the notes after them.", "structure": {"cell": {"a": 6.68, "c": 3.5}, "sites": [["Ta", "2a", 0, 0, 0], ["Ta", "4h", 0.1707, 0.6707, 0.5], ["Si", "4g", 0.372, 0.872, 0]], "relaxed_in": "r²SCAN", "starting_structure": "a calculated one from the Open Quantum Materials Database"}, "values": {"sites": {"Ta1": {"Vzz_1e21_V_per_m2": -0.52, "asymmetry": 0.0, "Vzz_axis": "along c", "isotope": "181Ta", "quadrupole_coupling_size_MHz": 40.1, "highest_NQR_line_MHz": 8.59}, "Ta2": {"Vzz_1e21_V_per_m2": -6.91, "asymmetry": 0.42, "Vzz_axis": "at right angles to c", "isotope": "181Ta", "quadrupole_coupling_size_MHz": 529, "highest_NQR_line_MHz": 111}, "Si": {"Vzz_1e21_V_per_m2": 1.7, "asymmetry": 0.68}}}, "ground_state": {"method": "r²SCAN", "program": "dft", "energy_above_hull_meV_per_atom": 44, "magnetic_order": "none"}, "notes_on_the_results": {"notes": ["At Ta1, a coarser mesh of k-points changes the gradient by 8%.", "By Löwdin's projections, Ta1's d orbitals hold 4.17 electrons, and dxy + dx²−y² − (dxz + dyz)/2 − dz² is +0.01, with z along the axis of Vzz; Ta2's d orbitals hold 4.28 electrons, and dxy + dx²−y² − (dxz + dyz)/2 − dz² is +0.01, with z along the axis of Vzz. These counts move charge from anions to cations, so they compare only between sites with like neighbours, and to about 0.03 electron. A positive imbalance makes Vzz more positive, but uneven p orbitals, which aren't counted, often outweigh it.", "At Si, a coarser mesh of k-points may change the gradient by up to a quarter, or by 0.04 × 10²¹ V/m² where it is small."]}, "run_times": {"this_property": ["r²SCAN single point with electric field gradients (10 atoms, 2,448 k-points): 11 s on 16 vCPUs (AMD EPYC).", "r²SCAN single point with electric field gradients (10 atoms, 1,152 k-points): 16 s on 4 vCPUs (AMD EPYC).", "r²SCAN single point (10 atoms, 576 k-points): 14 s on 4 vCPUs (AMD EPYC).", "Together these used 4.9 vCPU-minutes."]}}